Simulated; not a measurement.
{"formula": "Ru5CuAl6", "space_group": "Immm", "property": "optical response and colour of a metal", "method": {"name": "r²SCAN", "program": "dft", "known_error": "In our tests on 21 metals, its reflectance near 633 nm missed the measured one by 4 percentage points in the median, but by 19 to 28 in copper, TiN and AuAl₂, and in an earlier test by 38 in VN."}, "notes": ["The spectrum is that of independent particles, without local fields or spin–orbit coupling. The free electrons' damping isn't calculated, but taken as 0.1 eV. The transitions between bands are smeared by 0.1 eV, and their lifetimes, which would smooth peaks and dips, are left out.", "A reflectance is a flat surface's at normal incidence, and the colour is that of its mirror reflection in daylight. They and ε are means over polarisations. The film is free-standing and has that mean ε, and the sunlight is AM1.5G. The sphere is far smaller than the wavelength, and a value for a range is a mean over photon energy.", "The lowest plasmon is taken as the first energy at which ε₁ rises through zero with an ε₂ under 2, or under 5 if that zero is sharp. The strongest peak of energy loss can lie far higher. Over 8 eV ε₁ often grazes zero, so the plasmon can be many eV wide, and another zero could have counted. Its energy hasn't been tested against measurement."], "structure": {"cell": {"a": 4.194, "b": 6.024, "c": 12.535}, "sites": [["Ru", "2a", 0, 0, 0], ["Ru", "4i", 0, 0, 0.345], ["Ru", "4j", 0.5, 0, 0.1693], ["Cu", "2d", 0.5, 0, 0.5], ["Al", "4h", 0, 0.2673, 0.5], ["Al", "8l", 0, 0.242, 0.1709]], "relaxed_in": "r²SCAN", "starting_structure": "a calculated one from the Alexandria database"}, "values": {"unscreened_plasma_energy_of_free_electrons_eV": 4.16, "least_unscreened_plasma_energy_over_polarisations_eV": 3.2, "polarisation_of_plasmon_and_onset": "along a", "lowest_plasmon_eV": 23.5, "interband_onset_eV": null, "reflectance_percent": {"450 nm": 43, "550 nm": 44, "633 nm": 45, "650 nm": 45}, "permittivity_at_633_nm": {"ε1": 1.7, "ε2": 13}, "interband_ε2": {"0.5 eV": 96, "0.75 eV": 38, "1 eV": 20, "1.25 eV": 14, "1.5 eV": 12, "2 eV": 13, "3 eV": 11, "5 eV": 5.6}, "colour_CIELAB": {"L*": 72, "a*": 0, "b*": 1, "C*": 1}, "sunlight_absorbed_by_an_opaque_piece_percent": 44, "daylight_through_a_10_nm_film_percent": 33, "width_of_hyperbolic_range_eV": 0.0, "absorption_of_a_small_sphere_in_water_um2_per_um3": {"400 to 700 nm": 18, "700 to 1350 nm": 8.7}, "mean_interband_ε2_from_800_to_2500_nm": 30}, "ground_state": {"method": "r²SCAN", "program": "dft", "energy_above_hull_meV_per_atom": 0, "magnetic_order": "none"}, "notes_on_the_results": {"notes": ["The free electrons' plasma energy is 4.16 eV (4.8 along a, 4.4 along b and 3.2 along c). The plasmon is given for light polarised along a, where the crystal conducts best. That polarisation's ε₁ first rises through zero at 1.71 eV, but with an ε₂ of 10 that is too damped to count as a plasmon. The lowest zero that is sharp, or has little loss, is the plasmon at 23.50 eV.", "For light polarised along a, the ε₂ of the transitions between bands is already over 1 at 0.3 eV, the lowest energy that is looked at, so no onset is given. A clear window, in which it stays under 1 just above the plasmon, is looked for only where the plasmon lies under 5 eV.", "At 633 nm, by axis, ε is 2.9 + 12i along a, −0.75 + 14i along b and 2.9 + 14i along c. Depending on the polarisation, it reflects 42% along a, 49% along b and 44% along c, a contrast of 7 points.", "Between 0.5 and 5 eV, a small sphere of it in water absorbs with its most prominent peak at 4.80 eV, where its cross-section for each volume is 49 μm² per μm³ and ε is 1.4 + 5.3i for the polarisation that absorbs most. The sphere's plasmon needs ε₁ near −3.5 and a small ε₂.", "From 1.63 eV to 2.16 eV, ε₁ is negative for one polarisation and positive for another, and that is the widest of several such stretches. But to count as hyperbolic it has to be larger in size than ε₂ in both, and no such range is 0.05 eV wide. Within that stretch it comes nearest at 1.76 eV, where ε is 0.96 + 11i along a, −2.3 + 16i along b and 2.0 + 12i along c."]}, "run_times": {"this_property": ["r²SCAN single point with independent-particle optics (12 atoms, 432 k-points, 75 empty bands): 39 min on 4 vCPUs (AMD EPYC)."]}}